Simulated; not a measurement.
{"formula": "NiTe2", "space_group": "P-3m1", "property": "sound speeds, the Debye temperature, and rough estimates of the thermal conductivity", "method": {"name": "Christoffel's equation for sound, starting from the crystal as relaxed in PBE", "program": "dft", "run_in": "PBE", "by_quantity": ["Debye temperature, longitudinal speed of sound, transverse speed of sound: PBE, from the elastic constants"], "in_general": "The elastic constants, from strained cells in the ground state's own method, give the speeds and the Debye temperature. Cahill's model gives the conductivity of a glass, and Slack's formula a rough one for the crystal, with no scattering calculated and the anharmonicity guessed from Poisson's ratio. In our test on 51 measured crystals, with r²SCAN's elastic constants, Slack's was typically off by a factor of 2.6, either way. The ground state's own program gives the stresses. Our own scripts fit the elastic constants to them, and apply the published formulas.", "caveats": ["PBE has no long-range dispersion forces, so any speed that rests on contacts between neutral layers, chains or molecules is unsure."]}, "notes": ["PBE has no long-range dispersion forces, so any speed that rests on contacts between neutral layers, chains or molecules is unsure."], "values": {"longitudinal_sound_speed_of_a_polycrystal_in_km/s": 3.19, "shear_sound_speed_of_a_polycrystal_in_km/s": 1.7, "Debye_mean_of_the_sound_speeds_in_km/s": 1.81, "highest_sound_speed_in_any_direction_in_km/s": 3.96, "lowest_sound_speed_in_any_direction_in_km/s": 1.26, "acoustic_impedance_of_a_polycrystal_in_MRayl": 23.8, "Debye_temperature_from_the_elastic_constants_in_K": 189, "least_lattice_thermal_conductivity_at_300_K_by_Cahill's_model_in_W/(m_K)": 0.44, "lattice_thermal_conductivity_at_300_K_by_Slack's_formula_in_W/(m_K)": null}, "structure": {"cell": {"a": 3.892, "c": 5.332}, "sites": [["Ni", "1a", 0, 0, 0], ["Te", "2d", "1/3", "2/3", 0.2448]], "relaxed_in": "PBE", "starting_structure": "a measured one from the Crystallography Open Database"}, "notes_on_the_results": {"notes": ["Sound, from the elastic constants by the DFT code's PBE: in a polycrystal 3.19 km/s lengthwise and 1.70 in shear, from a bulk modulus of 47.0 GPa, a shear modulus of 21.6 GPa and a density of 7.45 g/cm³. Its acoustic impedance is 23.8 MRayl.", "The three waves' speeds in km/s are 3.95, 2.24 and 1.26 along a; 2.55, 1.31 and 1.31 along c. Over all directions they range from 1.26 to 3.96.", "Debye temperature: 189 K, from a mean speed of 1.81 km/s, which is over the single crystal's directions and weights the slowest waves most.", "Cahill's model gives 0.44 W/(m K) at 300 K for the conductivity that its lattice would have as a glass, which is roughly the least that it could have.", "In PBE it is a metal, whose electrons carry and scatter heat, so Slack's estimate is left out."]}, "run_times": {"this_calculation": ["PBE relaxation in a fixed cell for the elastic constants, 4 runs (3 atoms, 5,054 k-points): from 35 s (4 steps) to 99 s (6 steps) on 16 vCPUs, summing to 4.2 min."]}}